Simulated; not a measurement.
{"formula": "Sc2NiSi3", "space_group": "Fmmm", "property": "electric field gradients and quadrupole couplings", "method": {"name": "r²SCAN", "program": "our DFT code", "known_error": "In our tests on 74 crystals, 83 quadrupole couplings of various elements lay typically 10% from the measured ones, and within 25% four times in five, though small ones can be far off."}, "notes": ["The gradients are for atoms at rest. Vzz is the tensor's principal value of largest size. A coupling is the size of eQVzz/h, for the isotope's tabulated quadrupole moment Q (Stone, IAEA, INDC(NDS)-0833, 2021). A site's number counts its element's sites in the structure's order.", "The gradient at Ni is less sure than the known error says. In our repeats of gradients over 0.3 × 10²¹ V/m² that passed our other checks, our DFT code's and VASP's sizes differed by over a quarter at 17 of 48 sites of Ni and 12 of 44 of Ir, against 4% of all others."], "caution": "Some of these results are doubtful; see the notes after them.", "values": {"sites": {"Sc1": {"Vzz_1e21_V_per_m2": 1.28, "asymmetry": 0.28, "Vzz_axis": "along c", "isotope": "45Sc", "quadrupole_coupling_size_MHz": 6.82, "highest_NQR_line_MHz": 1.45}, "Sc2": {"Vzz_1e21_V_per_m2": 0.83, "asymmetry": 0.95, "Vzz_axis": "along b", "isotope": "45Sc", "quadrupole_coupling_size_MHz": 4.39, "highest_NQR_line_MHz": 0.849}, "Ni": {"Vzz_1e21_V_per_m2": -1.02, "asymmetry": 0.01, "isotope": "61Ni", "quadrupole_coupling_size_MHz": 3.99, "highest_NQR_line_MHz": 1.99}, "Si1": {"Vzz_1e21_V_per_m2": -1.97, "asymmetry": 0.65}, "Si2": {"Vzz_1e21_V_per_m2": -2.14, "asymmetry": 0.45}}}, "structure": {"cell": {"a": 7.496, "b": 7.73, "c": 13.438}, "sites": [["Sc", "8f", 0.25, 0.25, 0.25], ["Sc", "8g", 0.2451, 0, 0], ["Ni", "8i", 0, 0, 0.3328], ["Si", "8i", 0, 0, 0.1711], ["Si", "16m", 0, 0.2413, 0.4144]], "relaxed_in": "r²SCAN", "starting_structure": "a calculated one from the Alexandria database"}, "ground_state": {"method": "r²SCAN", "program": "our DFT code", "energy_above_hull_meV_per_atom": 31, "magnetic_order": "none"}, "notes_on_the_results": {"notes": ["At Ni, Si1 and Si2, a coarser mesh of k-points may change the gradient by up to a quarter, or by 0.04 × 10²¹ V/m² where it is small.", "Where the asymmetry is near 1, Vzz's sign and axis say little."]}, "run_times": {"this_property": ["Our DFT code, r²SCAN single point with electric field gradients, 2 runs (12 atoms): 13 s (512 k-points) and 17 s (972 k-points) on 16 vCPUs (AMD EPYC)."]}}